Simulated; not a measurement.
{"subject": "2H-MoS₂ with Se on 2.08% of the S sites (7.7×10²⁰ cm⁻³)", "series": ["Dopants on 2.08% of the S sites of 2H-MoS₂ (7.7×10²⁰ cm⁻³)", "Se on S in 2H-MoS₂"], "host": {"name": "2H-MoS₂", "space_group": "P6_3/mmc", "conventional_vectors_ang": {"a": [3.173, 0.0, 0.0], "b": [-1.587, 2.748, 0.0], "c": [0.0, 0.0, 12.436]}, "about": "Its lattice was relaxed beforehand in our DFT code, with r²SCAN+rVV10. It's the bulk layered crystal, and not a monolayer. Where the cell has several layers, only one holds a dopant.", "conduction_edge_at": "0.53 of the way from Γ to K", "valence_edge_at": "Γ"}, "cell": {"about": "One neutral dopant in a periodic cell with the undoped lattice, so the dopants form an ordered array, all of them substitutional, with no pairs, clusters or compensating defects. It doesn't show whether so much can be dissolved, or how much of it would be active in a real sample. In particular, one neutral dopant can't form a negative DX centre by taking another's electron.", "formula": "Mo24S47Se", "nearest_dopants_apart_ang": 11.0, "vectors_ang": [[0.0, 10.992, 0.0], [-9.52, 5.496, 0.0], [0.0, 0.0, 12.436]]}, "structure": {"method": "r²SCAN+rVV10 in VASP 6.6.1 (our patched build), on a k-mesh of 3×3×3, through Γ, with our own optimiser. PBEsol first relaxed 6 starts with no symmetry in a cell of 72 atoms: the dopant on its site, with its neighbours moved out or in, with a bond broken in either of two ways, and shaken. r²SCAN+rVV10 then relaxed the lowest few there, each with the symmetry that it nearly had, and the best once more with no symmetry and a bond stretched. A form with less symmetry is taken only if it's lower by about 0.03 eV. In r²SCAN+rVV10, a dopant whose valence differs from the replaced atom's began with a moment, and unless one is given lost it, or was lower without it. A hybrid's own relaxation, which wasn't run, might trap a carrier that this leaves free.", "site": "S site, beside 3 Mo", "point_group": "3m", "keeps_the_site's_symmetry": true, "dopant's_move_ang": 0.15, "bonds_ang": ["Mo 2.523", "Mo 2.523", "Mo 2.523"], "the_replaced_atom's_bonds_ang": ["Mo 2.405", "Mo 2.405", "Mo 2.405"], "atoms_near_the_dopant_ang": ["Se 0.000 0.000 0.000", "Mo 0.000 1.852 1.713", "Mo -1.604 -0.926 1.713", "Mo 1.604 -0.926 1.713", "S -1.594 2.761 0.162", "S 3.189 0.000 0.162", "S 1.594 2.761 0.162", "S -1.594 -2.761 0.162", "S -3.189 0.000 0.162", "S 1.594 -2.761 0.162", "S 0.000 0.000 3.242", "S 0.000 1.836 -2.957", "S -1.590 -0.918 -2.957", "S 1.590 -0.918 -2.957", "Mo 3.174 1.832 1.721", "Mo 0.000 -3.665 1.721", "Mo -3.174 1.832 1.721"]}, "lattice_strain": {"method": "r²SCAN+rVV10 in VASP 6.6.1 (our patched build): the doped cell's stress, less the undoped cell's and corrected for the plane waves' cutoff and the forces left on its atoms, over the host's stiffness. This is the strain that would free the cell, to first order, averaged over the dopant's orientations. It includes the free carriers' own effect. The bands below are at the undoped lattice, and the gap's further change is the undoped host's under this strain, in r²SCAN+rVV10.", "known_error": "Against measured lattices, for 17 dopants in Si, Ge, diamond, GaAs, GaSb and two oxides, the median error in the strain over the dopants' density was 0.25 Å³, or 9%, with every sign right, which passed our check. In those oxides, Nb's in SrTiO₃ was 1% too large, and Sn's in In₂O₃ 37% too small. It has no layered host.", "mean_linear_strain_percent": 0.114, "by_axis_percent": {"across c": 0.079, "along c": 0.185}, "linear_strain_over_the_dopants'_density_ang3": 1.49, "gap's_further_change_eV": 0.009}, "bands": {"method": "Each method is a self-consistent run in VASP 6.6.1 (our patched build) on the structure above, with a Gaussian smearing of 0.08 eV and no spin–orbit coupling. Our own script unfolds its orbitals by projecting them on the host's Bloch states. A doped cell's band edge is where most of the weight of the host's edge state has gone, so the dopant's own states may lie in the gap beyond it. Where the dopant splits degenerate states, an edge or valley is the mean of those that fold onto one k-point of the cell. Changes are from the same cell with no dopant, and an edge's own shift is against the mean potential at the cores of the host's atoms beyond the dopant's neighbours. A share on an atom is that of the weight within all the atoms' spheres. Carriers count as free where over half of their orbital (or 35%, if that gives a whole number of them) lies on the host's few states nearest the edge, or nearly all on its nearest dozen, and the edge itself holds some. Two filled orbitals that share one such state evenly count as one. The plane waves reach 330 eV, with the PAW files Mo_sv, S_GW and Se_GW.", "known_error": "It missed our check on the differences between one host's dopants. In our tests on F in ZnO and Al in Si, a cutoff of 620 eV with finer grids moved the meta-GGAs' change of gap, Fermi level and mass by at most 1%. For Al in 54 atoms of Si, a finer k-mesh moved HSE06's by 3%, 1% and under 1%. The array's shape matters. For 147 dopants in two shapes of cell, scaled to one concentration, r²SCAN's change of gap differed by a median of 0.012 eV (28% of it), and for one in ten by over 0.04 eV, or more than its own size.", "HSE06, a screened hybrid": {"k_mesh": "2×2×2, shifted off Γ", "spin": "It was run without spin.", "outcome": "It gives no free carriers.", "undoped_gap_eV": 1.489, "gap_change_eV": -0.012, "conduction_edge": {"shift_eV": -0.012, "weight_kept_percent": 97, "on_the_dopant_percent": 1.3}, "valence_edge": {"shift_eV": 0.0, "weight_kept_percent": 100, "on_the_dopant_percent": 0.5}, "gap_between_the_cell's_filled_and_empty_bands_at_the_k_points_run_eV": 1.474, "next_valleys": [{"band": "conduction", "at": "K", "from_the_edge_when_undoped_eV": 0.001, "change_eV": 0.025}], "conduction_band_at_the_level_that_one_electron_for_each_dopant_would_reach": {"slope_over_the_undoped_band's": 1.01, "at_each_pair_of_k_points": [1.01, 1.01], "with_only_the_seven_nearest_put_down_to_the_array": 1.01, "with_the_array's_own_slowing": 1.0, "weight_kept_percent": 98, "on_the_dopant_percent": 0.7, "mostly_in_its_shell": "p", "on_the_replaced_atom_when_undoped_percent": 0.6}}, "r²SCAN, a meta-GGA": {"k_mesh": "5×5×5, through Γ", "spin": "It was run without spin.", "outcome": "It gives no free carriers.", "undoped_gap_eV": 1.03, "gap_change_eV": -0.009, "conduction_edge": {"shift_eV": -0.01, "weight_kept_percent": 99, "on_the_dopant_percent": 1.1}, "valence_edge": {"shift_eV": -0.001, "weight_kept_percent": 100, "on_the_dopant_percent": 0.5}, "gap_between_the_cell's_filled_and_empty_bands_at_the_k_points_run_eV": 1.019, "next_valleys": [{"band": "conduction", "at": "K", "from_the_edge_when_undoped_eV": 0.064, "change_eV": 0.02}], "conduction_band_at_the_level_that_one_electron_for_each_dopant_would_reach": {"slope_over_the_undoped_band's": 1.02, "at_each_pair_of_k_points": [1.01, 1.02], "with_only_the_seven_nearest_put_down_to_the_array": 1.01, "with_the_array's_own_slowing": 1.0, "weight_kept_percent": 99, "on_the_dopant_percent": 0.8, "mostly_in_its_shell": "p", "on_the_replaced_atom_when_undoped_percent": 0.6}}, "TASK, a meta-GGA made for band gaps": {"k_mesh": "5×5×5, through Γ", "spin": "It was run without spin.", "outcome": "It gives no free carriers.", "undoped_gap_eV": 1.225, "conduction_edge": {"note": "It isn't well defined, since the dopant spreads its weight over levels that lie well apart."}, "valence_edge": {"shift_eV": -0.001, "weight_kept_percent": 100, "on_the_dopant_percent": 0.5}, "gap_between_the_cell's_filled_and_empty_bands_at_the_k_points_run_eV": 1.138, "next_valleys": [{"band": "conduction", "at": "K", "from_the_edge_when_undoped_eV": -0.072, "change_eV": null}], "conduction_band_at_the_level_that_one_electron_for_each_dopant_would_reach": {"slope_over_the_undoped_band's": 1.02, "at_each_pair_of_k_points": [1.04, 1.02], "with_only_the_seven_nearest_put_down_to_the_array": 1.02, "with_the_array's_own_slowing": 1.01, "weight_kept_percent": 96, "on_the_dopant_percent": 0.7, "mostly_in_its_shell": "p", "on_the_replaced_atom_when_undoped_percent": 0.6}, "notes": ["In this method the undoped conduction band has another state 0.07 eV further into the gap than the edge that is followed, and so a narrower gap than is given."]}, "LAK, a meta-GGA made for gaps and bonding": {"k_mesh": "5×5×5, through Γ", "spin": "It was run without spin.", "outcome": "It gives no free carriers.", "undoped_gap_eV": 1.08, "gap_change_eV": -0.008, "conduction_edge": {"shift_eV": -0.009, "weight_kept_percent": 99, "on_the_dopant_percent": 1.0}, "valence_edge": {"shift_eV": -0.001, "weight_kept_percent": 100, "on_the_dopant_percent": 0.5}, "gap_between_the_cell's_filled_and_empty_bands_at_the_k_points_run_eV": 1.071, "next_valleys": [{"band": "conduction", "at": "K", "from_the_edge_when_undoped_eV": 0.039, "change_eV": 0.021}], "conduction_band_at_the_level_that_one_electron_for_each_dopant_would_reach": {"slope_over_the_undoped_band's": 1.03, "at_each_pair_of_k_points": [1.02, 1.03], "with_only_the_seven_nearest_put_down_to_the_array": 1.02, "with_the_array's_own_slowing": 1.0, "weight_kept_percent": 99, "on_the_dopant_percent": 0.7, "mostly_in_its_shell": "p", "on_the_replaced_atom_when_undoped_percent": 0.6}}, "agreement": "The methods agree on the number of free carriers. At the undoped lattice the gap narrows in HSE06, and changes by no more than 0.01 eV in r²SCAN and LAK."}, "run_times": ["PBEsol relaxation of a doped cell in VASP, 6 runs (72 atoms): 595 to 1,209 s each on 8 vCPUs (AMD EPYC, Intel Xeon).", "r²SCAN+rVV10 relaxation of a doped cell in VASP, 2 runs (72 atoms): 975 to 2,268 s each on 32 vCPUs (AMD EPYC).", "r²SCAN+rVV10 stress of the doped cell in VASP (72 atoms): 2,166 s on 32 vCPUs (AMD EPYC).", "r²SCAN+rVV10 stress of the undoped cell in VASP (72 atoms): 1,546 s on 32 vCPUs (AMD EPYC).", "r²SCAN bands of the doped cell in VASP (72 atoms): 1,309 s on 32 vCPUs (Intel Xeon).", "r²SCAN bands of the undoped cell in VASP (72 atoms): 1,108 s on 32 vCPUs (AMD EPYC).", "TASK bands of the doped cell in VASP (72 atoms): 944 s on 32 vCPUs (AMD EPYC).", "TASK bands of the undoped cell in VASP (72 atoms): 927 s on 32 vCPUs (Intel Xeon).", "LAK bands of the doped cell in VASP (72 atoms): 1,317 s on 32 vCPUs (Intel Xeon).", "LAK bands of the undoped cell in VASP (72 atoms): 1,018 s on 32 vCPUs (AMD EPYC).", "HSE06 bands of the doped cell in VASP (72 atoms): 5,066 s on 32 vCPUs (Intel Xeon).", "HSE06 bands of the undoped cell in VASP (72 atoms): 7,303 s on 32 vCPUs (AMD EPYC)."]}